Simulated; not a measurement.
{"formula": "Pt2Ag3Au3", "space_group": "Immm", "property": "relaxed structure and formation energy", "method": {"name": "r²SCAN", "program": "dft", "known_error": "On alloys and other crystals with few anions or none in our tests, it missed measured formation enthalpies by 0.05 eV per atom and volumes by 1.5% on average. Its competing phases and elements may have used any of our builds. Put on one zero, their energies agreed within 0.13 meV per atom in nine of ten, but about one magnetic run in fifty ended in another state."}, "notes": ["A learned potential took the relaxation's first steps, and DFT finished it. No distortion of lower symmetry was looked for, except any that an order of spins or orbitals brings, so the crystal may be unstable against one.", "The values with spin–orbit coupling rest on a further run, with no atom moved. All the others leave it out.", "The hull is built from a list of measured and predicted phases of these elements, in the same method. Most of those were relaxed by a learned potential and then loosely by DFT, which in a few left the potential's cell as it was.", "In our tests the cohesive energies of 22 transition metals missed by 0.4 eV per atom on average, and a compound carries its elements' errors in proportion.", "The states at the Fermi level are averaged over about 0.1 eV.", "A label such as Ag1 counts that element's sites, in the structure's order.", "The formation energy is relative to fcc Pt, fcc Ag and fcc Au.", "Our list of phases has no other structure of this formula, so none was compared."], "structure": {"cell": {"a": 4.019, "b": 4.091, "c": 16.29}, "sites": [["Pt", "4i", 0, 0, 0.2506], ["Ag", "2a", 0, 0, 0], ["Ag", "4j", 0.5, 0, 0.1278], ["Au", "2c", 0.5, 0.5, 0], ["Au", "4j", 0.5, 0, 0.3725]], "relaxed_in": "r²SCAN", "before_relaxation": {"source": "a calculated one from the Alexandria database", "space_group": "Immm", "cell": {"a": 4.062, "b": 4.108, "c": 16.513}, "sites": [["Pt", "4i", 0, 0, 0.2505], ["Ag", "2a", 0, 0, 0], ["Ag", "4j", 0.5, 0, 0.1278], ["Au", "2c", 0.5, 0.5, 0], ["Au", "4j", 0.5, 0, 0.372]]}}, "values": {"formation_energy_eV_per_atom": -0.036, "energy_above_hull_meV_per_atom": 35, "cohesive_energy_eV_per_atom": 3.82, "band_gap_eV": 0.0, "states_at_fermi_level_per_eV_per_atom": 0.37, "unenhanced_sommerfeld_coefficient_mJ_per_K2_per_mol_of_atoms": 0.87, "density_g_per_cm3": 16.18, "volume_Å3_per_atom": 16.74, "magnetic_order": "none", "formation_energy_with_spin_orbit_eV_per_atom": -0.028, "band_gap_with_spin_orbit_eV": 0.0, "states_at_fermi_level_with_spin_orbit_per_eV_per_atom": 0.41, "dimensions_of_bonding": 3, "is_polar": false, "nearest_neighbours_Å": {"Pt–Au": 2.83, "Pt–Ag": 2.84, "Ag–Au": 2.87}, "neighbours": {"Pt": "4 Au (2 at 2.83 and 2 at 2.87 Å), 4 Ag (2 at 2.84 and 2 at 2.85 Å) and 4 Pt at 2.87 Å [cuboctahedron]", "Ag1": "8 Au (4 at 2.87 and 4 at 2.91 Å) and 4 Ag at 2.89 Å [cuboctahedron]", "Ag2": "4 Pt (2 at 2.84 and 2 at 2.85 Å), 6 Au (4 at 2.87 and 2 at 2.92 Å) and 2 Ag at 2.89 Å [cuboctahedron]", "Au1": "8 Ag (4 at 2.87 and 4 at 2.92 Å) and 4 Au at 2.89 Å [cuboctahedron]", "Au2": "4 Pt (2 at 2.83 and 2 at 2.87 Å), 6 Ag (4 at 2.87 and 2 at 2.91 Å) and 2 Au at 2.89 Å [cuboctahedron]"}, "lowest_mixture_of_other_formulas": [{"formula": "AgAu3", "space_group": "Pm-3m", "share_of_atoms": 0.5, "formation_energy_eV_per_atom": -0.06, "structure_is_from": "the Materials Project"}, {"formula": "PtAg", "space_group": "R-3m", "share_of_atoms": 0.5, "formation_energy_eV_per_atom": -0.082, "structure_is_from": "the Materials Project"}], "energy_above_that_mixture_meV_per_atom": 35}, "notes_on_the_results": {"notes": ["No lower state came from starting with parallel or opposed spins."]}, "run_times": {"relaxation_and_ground_state": ["The learned potential PET-MAD, first guess at the structure, which DFT may not use (8 atoms): 17 s on 4 vCPUs (AMD EPYC).", "r²SCAN single point, 8 runs (8 atoms): from 9 s (243 k-points, light settings) to 22 s (675 k-points) on 4 vCPUs (AMD EPYC), summing to 2.0 min.", "r²SCAN single point, 4 runs (16 atoms, 144 k-points, spin-polarised, light settings): 15 to 24 s each on 16 vCPUs (AMD EPYC), summing to 73 s.", "r²SCAN relaxation, 2 runs (8 atoms): 10 s (320 k-points, 5 steps) and 14 s (675 k-points, 6 steps) on 16 vCPUs (AMD EPYC).", "r²SCAN single point with band energies (8 atoms, 320 k-points, bands at 282 k-points): 14 s on 16 vCPUs (AMD EPYC).", "r²SCAN single point with density of states (8 atoms, 147 k-points, 1,176-point k-mesh for the density of states): 27 s on 4 vCPUs (AMD EPYC).", "r²SCAN+SOC single point with density of states (8 atoms, 147 k-points, 1,176-point k-mesh for the density of states): 28 s on 16 vCPUs (AMD EPYC).", "Together these used 48 vCPU-minutes."]}}